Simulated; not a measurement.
{"formula": "BaRhRuO6", "space_group": "P312", "property": "phonon spectrum", "method": {"name": "harmonic phonons by finite displacements in r²SCAN", "program": "The DFT code for the forces and phonopy 4.13 for the interpolation, with our own scripts for the force constants and sums", "known_error": "In our tests on crystals that r²SCAN makes magnetic metals, the highest optical frequency at Γ, without any longitudinal shift, was typically 4% from the measured one and at worst 19% (12 crystals), but it gave a stable ferromagnet (hcp Co) a large imaginary mode in two programs."}, "notes": ["The force constants are from frozen waves at 4 distinct wavevectors, on a superlattice that is at least 10 Å across. The softest waves were calculated again with more k-points.", "The sums over the modes are given whether or not the crystal survives to each temperature, and leave out anharmonicity, thermal expansion and the spins' part.", "The k-points can move a metal's low modes far: in our tests a denser mesh raised one by half in one metal, and made a large imaginary one real in another.", "The spectrum is that of this magnetic state, and weak moments that the real metal lacks could hide an instability.", "An instability that the Fermi surface causes between the calculated wavevectors could be missed, as could a weak one to a uniform strain.", "The Debye temperature is that of a Debye spectrum with the same mean frequency, and can lie far from the usual one, which rests on the sound waves.", "The dispersion's lines are in the reciprocal axes of the conventional cell, and run from Γ up to the wave that doubles the primitive cell. A point with * is interpolated, which is least sure for the lowest branches, and can make a real mode imaginary. Without the LO–TO splitting, its longitudinal modes may be too low at ζ = 0, and any interpolated point is less sure.", "The remaining notes are on the crystal's structure and ground state.", "The ground state leaves out spin–orbit coupling, which is strong on Rh and Ru, and can change or remove the moments, and with them the order and any gap.", "r²SCAN can choose the wrong magnetic order, or give one to a crystal that really has none."], "caution": "Some of these results are doubtful; see the notes after them.", "values": {"has_imaginary_modes": false, "highest_frequency_cm-1": 657, "optical_frequencies_at_gamma_cm-1": [90, 90, 96, 206, 218, 218, 229, 301, 301, 302, 339, 339, 464, 464, 503, 503, 524, 530, 530, 555, 583, 583, 601, 657], "frequencies_at_zone_boundary_cm-1": {"L": [25, 72, 76, 96, 112, 120, 189, 201, 220, 242, 246, 260, 276, 345, 363, 466, 469, 495, 526, 532, 550, 562, 572, 589, 597, 599, 628], "M": [49, 58, 81, 96, 105, 115, 194, 203, 223, 244, 249, 263, 273, 341, 360, 465, 469, 503, 514, 527, 531, 558, 580, 587, 596, 619, 637], "A": [57, 57, 74, 74, 87, 122, 206, 206, 208, 240, 291, 307, 307, 339, 339, 478, 478, 506, 506, 524, 530, 530, 569, 569, 601, 617, 637]}, "dispersion_cm-1": {"(ζ, 0, 0)": {"ζ = 0": [0, 0, 0, 90, 90, 96, 206, 218, 218, 229, 301, 301, 302, 339, 339, 464, 464, 503, 503, 523, 530, 530, 555, 583, 583, 601, 657], "ζ = 1/4*": [25, 54, 77, 83, 94, 130, 174, 207, 218, 236, 275, 290, 296, 335, 348, 473, 478, 494, 498, 521, 537, 554, 556, 582, 590, 617, 646], "ζ = 1/2": [49, 58, 81, 96, 105, 115, 194, 203, 223, 244, 249, 263, 273, 341, 360, 465, 469, 503, 514, 527, 531, 558, 580, 587, 596, 619, 637]}, "(ζ, ζ, 0)": {"ζ = 0": [0, 0, 0, 90, 90, 96, 206, 218, 218, 229, 301, 301, 302, 339, 339, 464, 464, 503, 503, 523, 530, 530, 555, 583, 583, 601, 657], "ζ = 1/3*": [62, 67, 97, 98, 105, 109, 184, 202, 213, 239, 259, 283, 289, 308, 362, 437, 494, 512, 518, 521, 525, 547, 586, 589, 611, 621, 634], "ζ = 1/2": [49, 58, 81, 96, 105, 115, 194, 203, 223, 244, 249, 263, 273, 341, 360, 465, 469, 503, 514, 527, 531, 558, 580, 587, 596, 619, 637]}, "(0, 0, ζ)": {"ζ = 0": [0, 0, 0, 90, 90, 96, 206, 218, 218, 229, 301, 301, 302, 339, 339, 464, 464, 503, 503, 523, 530, 530, 555, 583, 583, 601, 657], "ζ = 1/4*": [35, 35, 62, 84, 85, 110, 207, 212, 212, 234, 297, 303, 305, 338, 339, 470, 473, 503, 505, 524, 530, 531, 576, 577, 579, 601, 653], "ζ = 1/2": [57, 57, 74, 74, 87, 122, 206, 206, 208, 240, 291, 307, 307, 339, 339, 478, 478, 506, 506, 524, 530, 530, 569, 569, 601, 617, 637]}}, "density_of_states": {"bin_width_cm-1": 40, "percent_of_modes": [1, 10, 9, 3, 6, 7, 9, 5, 6, 1, 0, 5, 10, 10, 11, 7, 1]}, "mean_frequency_cm-1": 350, "mean_frequency_by_element_cm-1": {"Ba": 85, "Rh": 256, "Ru": 256, "O": 425}, "debye_temperature_of_the_mean_frequency_K": 671, "widest_gap_cm-1": 68, "branch_groups": [{"branches": 15, "range_cm-1": [0, 369], "kinetic_energy_percent": {"O": 47, "Ba": 20, "Ru": 17, "Rh": 17}}, {"branches": 12, "range_cm-1": [437, 657], "kinetic_energy_percent": {"O": 92}}], "zero_point_energy_meV_per_atom": 65.0, "vibrational_free_energy_meV_per_atom": {"50 K": 65, "100 K": 62, "200 K": 52, "298 K": 34, "600 K": -58, "1000 K": -235}, "vibrational_entropy_J_per_K_mol_atoms": {"50 K": 2.3, "100 K": 6.3, "200 K": 14.3, "298 K": 21.1, "600 K": 36.1, "1000 K": 48.3}, "isochoric_heat_capacity_J_per_K_mol_atoms": {"50 K": 3.9, "100 K": 8.2, "200 K": 15.1, "298 K": 19.1, "600 K": 23.2, "1000 K": 24.3}, "isochoric_specific_heat_at_298_K_J_per_g_K": 0.393, "mean_on_site_force_constant_N_per_m": {"Ba": 68, "Rh": 556, "Ru": 545, "O": 196}, "rms_displacement_along_one_axis_at_298_K_Å": {"Ba": 0.101, "Rh": 0.077, "Ru": 0.077, "O": 0.103}, "rms_displacement_along_one_axis_at_0_K_Å": {"Ba": 0.04, "Rh": 0.033, "Ru": 0.033, "O": 0.059}, "rms_displacement_by_axis_at_298_K_Å": {"Ba": {"c": 0.082, "perpendicular to c": 0.109}, "Rh": {"c": 0.088, "perpendicular to c": 0.071}, "Ru": {"c": 0.09, "perpendicular to c": 0.07}, "O": {"c": 0.112, "perpendicular to c": 0.099}}}, "structure": {"cell": {"a": 5.246, "c": 5.595}, "sites": [["Ba", "1a", 0, 0, 0], ["Rh", "1d", "1/3", "2/3", 0.5], ["Ru", "1f", "2/3", "1/3", 0.5], ["O", "6l", 0.3936, 0.0052, 0.3091]], "relaxed_in": "r²SCAN", "starting_structure": "a calculated one from the Alexandria database"}, "ground_state": {"method": "r²SCAN", "program": "dft", "energy_above_hull_meV_per_atom": 21, "magnetic_order": "antiferromagnetic"}, "notes_on_the_results": {"notes": ["With so small a gap the electrons are smeared by 0.15 eV, as a metal's are, which can put some of them across it.", "The band gap in r²SCAN is too small for Born charges, so the LO–TO splitting is left out near Γ, and the top of each band of modes may be too low. So may the highest frequency, and any gap between the bands may be too wide or not be real.", "The zone's boundary is listed only where a wave doubles the cell. The softest mode there has 42% of its kinetic energy on Ba, 23% on O, 18% on Rh and 17% on Ru, and moves the atoms mostly perpendicular to c.", "It's calculated as a metal, without LO–TO splitting, so if the real crystal has a gap, the top of each band of modes may be too low.", "The forces are those of its calculated antiferromagnetic order at 0 K.", "The remaining notes are on the crystal's structure and ground state.", "Without a U, the gap in r²SCAN of a compound with moments on an open d shell can be several times too narrow."]}, "run_times": {"this_property": ["r²SCAN single point, 62 runs (spin-polarised): from 35 s (18 atoms, 324 k-points) to 9.2 min (36 atoms, 384 k-points) on 16 vCPUs (AMD EPYC), summing to 4.0 h.", "phonopy, phonon spectrum and thermal properties from given force constants (9 atoms): 2 s on 4 vCPUs (AMD EPYC).", "phonopy, phonon density of states from given force constants (9 atoms): 2 s on 4 vCPUs (AMD EPYC).", "phonopy, phonon dispersion from given force constants (9 atoms): 2 s on 4 vCPUs (AMD EPYC).", "Together these used 64 vCPU-hours."]}}